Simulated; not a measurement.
{"subject": "A step of wet etching: the Si–O bond of Si(CH₃)₃–OSiH₃, attacked in water by HCl, with 3 further water molecules", "context": "The cluster is a free molecule that stands for one site of a low-k organosilicate, with no lattice to hold it. The etchant is met in hydrochloric acid and the SC-2 clean. Clusters and etchants are crossed systematically, so this needn't be a workable etch, and one step's rate isn't a film's etch rate.", "cluster_smiles": "C[Si:1](C)(C)[O:2][SiH3]", "etchant_smiles": "[ClH:3]", "numbered_atoms": "1 is the centre, 2 leaves it, and 3 or an atom like it attacks. Protons on N, O, S and halogens are free to move, so the names are of the starting forms.", "total_charge": 0, "method": {"search": "A learned potential (OrbMol-v2), with a correction for the solvent that we fitted to DFT, searched at random for the complexes, intermediates and saddles, with protons passing directly or by way of the other molecules. It kept only paths on which the named etchant breaks the named bond, though a water may bind the centre too, and which leave the cluster's other bonds whole. So an attack by another of the molecules, on another bond or on a capping group may be faster. Most of that search ran on a quicker network that we taught to copy the potential, which then refined the lowest. All structures are closed shells, so no path by way of radicals, or of the solid's own electrons and holes, was searched.", "structures_and_vibrations": "B3LYP-D4 in PySCF, in a C-PCM continuum of water with SMD's radii (but at least 2 Å for metals), then converged the lowest candidates, followed each saddle downhill to both its ends by relaxations in short steps, and gave the vibrations, by differences of its forces. Its basis is def2-SVP on H to F, and def2-TZVP on heavier atoms without the main groups' f functions, with diffuse functions on N, chalcogens and halogens. Every structure, vibration and energy here is from DFT or beyond. ", "energies": "Final energies are single points by PySCF, in the def2-TZVPD basis with density fitting, in SMD's continuum of water at 25 °C, with SMD18's radii for Br and I and at least 2 Å for each metal. Elements past Kr have def2's scalar-relativistic core potentials, and there is no other relativity, no spin–orbit coupling and no counterpoise correction. The second continuum is C-PCM, with 1.2 times the van der Waals radii (1.32 Å for H, and at least 2.4 Å for metals) and no surface tensions. The values in a vacuum are on the same structures. There most ions with two or more negative charges don't bind their last electrons, which only the basis holds in. CCSD(T) is a composite estimate of its basis limit in a vacuum, with ωB97M-V's solvation energy added: Hartree–Fock in quadruple zeta, MP2's correlation extrapolated from triple and quadruple zeta (both by PySCF), and Psi4's DLPNO-CCSD(T) less its local MP2 in triple zeta, with its normal cut-offs, but for a tight one on pairs and looser ones on triples. The bases are jun-cc-pV(n+d)Z for H, B to F and Al to Cl, cc-pwCVnZ for the d block, and aug-cc-pwCVnZ less its highest diffuse shell for the heavier p block, with core potentials from Cu on. The d block's outer cores and the heavier p block's d shells are correlated, and other cores are frozen. On 14 small reactions of ours, the local approximation was 0.014 eV (0.6% of their mean size) from canonical CCSD(T) on average, and at most 0.04 eV (3%), and bound every complex a little too weakly.", "charges_and_bond_orders": "Charges, Wiberg's bond orders (both in intrinsic atomic orbitals) and frontier levels are ωB97M-V's in SMD. Atoms are numbered by their lines in that point's own structure, and angles are in degrees.", "free_energies": "A free energy adds to each method's energy the zero-point and thermal terms of a rigid rotor and harmonic oscillator, with Grimme's free-rotor entropy for soft modes, at 1 mol/L. Each state is the lowest arrangement that was found for it, with no symmetry number or entropy of conformers, so values are for one bond. Changes of conformer and of hydrogen bonds, the moves of protons away from an intermediate's centre or within the reactants' and products' complexes, and a metal's uptake of water are all taken to be fast.", "barriers_and_rates": "The barrier is the largest rise in free energy along the path, from the separate reactants, their complex, or any intermediate that is reached before that rise's top. B3LYP-D4, with estimated thermal terms, judges which minima off the path are so reached. But where such a minimum seemed deep enough to raise the barrier, and its way in lay within about 30 kJ/mol of that top, ωB97M-V at 25 °C settles it for all methods. Every method's barrier is along the path that is lowest by ωB97M-V, which needn't be its own lowest. Rates are Eyring's, with no tunnelling or recrossing. The continuum is that of pure water at 25 °C at every temperature, which is a rough stand-in for a hot or concentrated bath, and its own entropy is counted in the energy. Bringing molecules together costs a gas's entropy here, so a barrier from the separate reactants probably grows too fast with temperature, by roughly 15 kJ/mol in 100 K, and these rates give no reliable activation energy."}, "known_errors": "These calculations missed their check against measurements, in every method. On 31 measured rates of molecules in water, ωB97M-V's barriers are 13 kJ/mol (17%) off on average, which is over a hundredfold in rate. It orders 49 of 53 clearly different pairs of molecules' rates rightly, but its differences are about as far off as the measured ones are large. Against 19 etch rates of Si, Ge and their compounds, each taken as one site's barrier, it's 27 kJ/mol (30%) off, and orders only 16 of 21 clear pairs rightly, so it doesn't predict selectivities. Its 22 activation energies are 30 kJ/mol (51%) too low on average. No molecule tested an oxidation, fluoride's attack on Si, or any bond of Si or Ge but Si–O, and nothing tested HfO₂, ZrO₂, a low-k film or any III–V compound but AlN. For Si–O bonds, ωB97M-V's barriers are 13 kJ/mol (19%) too high on average for four methylsiloxanes with H₃O⁺ and OH⁻, but 30 (30%) too low against six etch rates of silica. In our own tests, three new searches in place of the one, with an earlier and less thorough way of following them up, moved 102 barriers by 4 kJ/mol (6%) on average, 13 of them by over 10, and by at most 26. Converging and vibrating the structures again in a triple-zeta basis on every atom moved 21 smaller cases' barriers by 1.2 kJ/mol (1.4%) on average, and by at most 4. The forces leave out the grid's response. Adding it, on a finer grid, moved 34 structures' free energies by 0.3 kJ/mol on average (0.4% of a typical barrier), and by at most 3.", "separate_reactants": {"about": "The zero of every level is the cluster alone at 1 mol/L, and the etchant together with its waters at 1 mol/L, each in the continuum. That leaves out the coming together of Cl⁻ and H₃O⁺ from a dilute bath, whose free energy is +22 kJ/mol by ωB97M-V at 1 mol/L, from three waters round each.", "cluster": {"centre": "Si2", "centre's_charge": 1.59, "centre's_neighbours": [{"atoms": "Si2–O5", "group": "O(Si), which leaves", "length_ang": 1.673, "bond_order": 0.7, "charge": -1.01, "hydrogen_bonds_accepted": 0}, {"atoms": "Si2–C1", "group": "CH₃", "length_ang": 1.865, "bond_order": 0.82, "charge": -0.92, "angle_from_the_leaving_atom": 108}, {"atoms": "Si2–C3", "group": "CH₃", "length_ang": 1.862, "bond_order": 0.84, "charge": -0.91, "angle_from_the_leaving_atom": 107}, {"atoms": "Si2–C4", "group": "CH₃", "length_ang": 1.865, "bond_order": 0.82, "charge": -0.92, "angle_from_the_leaving_atom": 108}], "highest_filled_eV": -10.222, "lowest_empty_eV": 1.002}, "etchant_with_its_waters": {"molecules": "Cl⁻ + H₃O⁺ + 2 H₂O", "highest_filled_eV": -9.665}}, "mechanism": "direct: no adduct of the new group was found to lie on the path", "lowest_path_found": [{"point": "the reactants' complex", "molecules": "Si₂C₃H₁₂O + Cl⁻ + H₃O⁺ + 2 H₂O", "free_energy_at_25_C_kJ_per_mol": {"ωB97M-V": 26.1, "PBE0-D3(BJ)": 22.7, "r²SCAN-D4": 25.7, "LC-ωPBE-D3(BJ)": 24.7, "ωB97M-V in C-PCM": 28.7}, "energy_without_thermal_terms_by_ωB97M-V_kJ_per_mol": -30.1, "centre": "Si2", "centre's_charge": 1.57, "centre's_neighbours": [{"atoms": "Si2–O5", "group": "O(Si), which leaves", "length_ang": 1.702, "bond_order": 0.66, "charge": -0.98, "hydrogen_bonds_accepted": 1}, {"atoms": "Si2–C1", "group": "CH₃", "length_ang": 1.86, "bond_order": 0.84, "charge": -0.91, "angle_from_the_leaving_atom": 107}, {"atoms": "Si2–C3", "group": "CH₃", "length_ang": 1.862, "bond_order": 0.85, "charge": -0.91, "angle_from_the_leaving_atom": 108}, {"atoms": "Si2–C4", "group": "CH₃", "length_ang": 1.859, "bond_order": 0.85, "charge": -0.9, "angle_from_the_leaving_atom": 106}]}, {"point": "saddle 1", "what": "Between the two ends of its descents, Si2–Cl7 forms, Si2–O5 breaks, H26 moves from O9 to O10 and H29 moves from O10 to O5.", "unstable_mode_per_cm": "95i", "that_mode_mostly_changes": ["Si2–Cl7", "Si2–O5"], "free_energy_at_25_C_kJ_per_mol": {"ωB97M-V": 87.2, "PBE0-D3(BJ)": 95.3, "r²SCAN-D4": 100.2, "LC-ωPBE-D3(BJ)": 91.7, "ωB97M-V in C-PCM": 86.8}, "energy_without_thermal_terms_by_ωB97M-V_kJ_per_mol": 35.0, "centre": "Si2", "centre's_charge": 1.42, "centre's_neighbours": [{"atoms": "Si2–O5", "group": "OH(Si), which leaves", "length_ang": 1.998, "bond_order": 0.34, "charge": -0.85, "hydrogen_bonds_accepted": 0}, {"atoms": "Si2–C1", "group": "CH₃", "length_ang": 1.871, "bond_order": 0.88, "charge": -0.87, "angle_from_the_leaving_atom": 91}, {"atoms": "Si2–C3", "group": "CH₃", "length_ang": 1.867, "bond_order": 0.87, "charge": -0.88, "angle_from_the_leaving_atom": 92}, {"atoms": "Si2–C4", "group": "CH₃", "length_ang": 1.872, "bond_order": 0.87, "charge": -0.87, "angle_from_the_leaving_atom": 89}, {"atoms": "Si2–Cl7", "group": "Cl", "length_ang": 2.576, "bond_order": 0.36, "charge": -0.66, "hydrogen_bonds_accepted": 1, "angle_from_the_leaving_atom": 176}], "other_changing_bonds": [{"atoms": "O5–H29", "length_ang": 1.044, "bond_order": 0.61}, {"atoms": "O10–H29", "length_ang": 1.482, "bond_order": 0.21}]}, {"point": "the products' complex", "molecules": "SiC₃H₉Cl + SiH₄O + 3 H₂O", "free_energy_at_25_C_kJ_per_mol": {"ωB97M-V": 45.6, "PBE0-D3(BJ)": 46.3, "r²SCAN-D4": 53.4, "LC-ωPBE-D3(BJ)": 44.2, "ωB97M-V in C-PCM": 49.9}, "energy_without_thermal_terms_by_ωB97M-V_kJ_per_mol": -1.7, "centre": "Si2", "centre's_charge": 1.4, "centre's_neighbours": [{"atoms": "Si2–O5", "group": "OH(Si), which leaves", "length_ang": 4.457, "bond_order": 0, "charge": -0.91, "hydrogen_bonds_accepted": 1}, {"atoms": "Si2–C1", "group": "CH₃", "length_ang": 1.858, "bond_order": 0.87, "charge": -0.9}, {"atoms": "Si2–C3", "group": "CH₃", "length_ang": 1.858, "bond_order": 0.86, "charge": -0.89}, {"atoms": "Si2–C4", "group": "CH₃", "length_ang": 1.857, "bond_order": 0.86, "charge": -0.89}, {"atoms": "Si2–Cl7", "group": "Cl", "length_ang": 2.142, "bond_order": 0.78, "charge": -0.41, "hydrogen_bonds_accepted": 1}]}], "barrier": {"at_25_C_kJ_per_mol": {"ωB97M-V": 87.2, "PBE0-D3(BJ)": 95.3, "r²SCAN-D4": 100.2, "LC-ωPBE-D3(BJ)": 91.7, "ωB97M-V in C-PCM": 86.8}, "range_over_the_methods_kJ_per_mol": 13.4, "that_range_as_percent_of_ωB97M-V's_barrier": 15, "by_ωB97M-V_it_runs": "from the separate reactants to saddle 1", "its_parts_by_ωB97M-V_kJ_per_mol": {"energy_in_a_vacuum": -11.7, "the_continuum": 46.7, "zero_point_energy": 4.8, "thermal_enthalpy": 4.7, "minus_T_times_entropy": 42.6}, "the_same_rise_by_the_structures'_B3LYP-D4_kJ_per_mol": 99.5}, "rates": [{"celsius": 25, "barrier_by_ωB97M-V_kJ_per_mol": 87.2, "log10_of_the_rate_per_second_with_1_mol_per_L_of_etchant_with_its_parts_together": {"ωB97M-V": -2.5, "PBE0-D3(BJ)": -3.9, "r²SCAN-D4": -4.8, "LC-ωPBE-D3(BJ)": -3.3, "ωB97M-V in C-PCM": -2.4}}, {"celsius": 80, "barrier_by_ωB97M-V_kJ_per_mol": 95.6, "log10_of_the_rate_per_second_with_1_mol_per_L_of_etchant_with_its_parts_together": {"ωB97M-V": -1.3, "PBE0-D3(BJ)": -2.5, "r²SCAN-D4": -3.2, "LC-ωPBE-D3(BJ)": -2.0, "ωB97M-V in C-PCM": -1.2}}], "net_reaction": {"about": "That bond's reaction with the neutral reagent, between separate molecules in the continuum with no explicit water, each at 1 mol/L but for water, which is pure. Against eight measured equilibria, ωB97M-V's net reactions are 28 kJ/mol (109%) too favourable for the four in which HF replaces a borate's OH, and 6 (47%) off on average for the rest.", "smiles": "C[Si](C)(C)O[SiH3] + Cl >> C[Si](C)(C)Cl + O[SiH3]", "free_energy_at_25_C_kJ_per_mol": {"ωB97M-V": -6.8, "PBE0-D3(BJ)": -11.5, "r²SCAN-D4": -6.7, "LC-ωPBE-D3(BJ)": -6.1, "CCSD(T)": -5.5, "ωB97M-V in C-PCM": -0.4}, "energy_without_thermal_terms_by_ωB97M-V_kJ_per_mol": -7.4}, "starts_in_the_search": 10548, "series": ["Si–OSiH₃, with OH or CH₃ on the centre, in which what changes is the number of CH₃ groups on the centre", "Si–OSiH₃, with F or CH₃ on the centre, in which what changes is the number of CH₃ groups on the centre", "Si–OSiH₃, with OSiH₃ or CH₃ on the centre, in which what changes is the number of CH₃ groups on the centre", "Si(CH₃)₂R–OSiH₃, in which what changes is the group R on the centre", "Si(CH₃)₃–OSiH₃ with each etchant"], "structures_ang": {"the separate cluster": ["C 0.764 1.252 1.228", "Si 0.421 -0.185 0.090", "C 1.201 -1.754 0.718", "C 0.972 0.202 -1.650", "O -1.230 -0.450 0.065", "Si -2.669 0.259 -0.264", "H 1.847 1.455 1.278", "H 0.409 1.042 2.251", "H 0.264 2.168 0.873", "H 2.298 -1.651 0.758", "H 0.963 -2.605 0.058", "H 0.844 -1.995 1.733", "H 0.472 1.108 -2.032", "H 0.740 -0.631 -2.334", "H 2.061 0.376 -1.682", "H -2.909 1.408 0.646", "H -3.740 -0.747 -0.069", "H -2.708 0.747 -1.667"], "the reactants' complex": ["C -2.237 0.522 0.955", "Si -1.180 0.537 -0.575", "C -2.169 0.962 -2.095", "C 0.306 1.636 -0.375", "O -0.582 -1.043 -0.778", "Si -1.038 -2.336 -1.718", "Cl 3.616 1.510 2.623", "O 1.174 -0.327 3.023", "O 1.486 -1.533 0.810", "O 3.459 -0.141 0.024", "H -1.648 0.220 1.837", "H -2.649 1.527 1.149", "H -3.081 -0.179 0.848", "H -3.016 0.270 -2.235", "H -1.544 0.935 -3.003", "H -2.581 1.980 -1.997", "H 0.988 1.545 -1.236", "H 0.867 1.383 0.538", "H -0.012 2.688 -0.298", "H -2.461 -2.668 -1.470", "H -0.850 -2.014 -3.152", "H -0.172 -3.472 -1.333", "H 0.696 -1.364 0.215", "H 1.922 0.327 2.970", "H 0.364 0.209 3.019", "H 1.291 -1.080 1.725", "H 2.286 -0.998 0.420", "H 3.570 0.459 0.811", "H 3.194 0.444 -0.704"], "saddle 1": ["C 0.158 0.794 -1.658", "Si -0.780 -0.417 -0.584", "C -1.478 -1.941 -1.406", "C -1.104 -0.152 1.241", "O 0.911 -1.362 -0.098", "Si 1.293 -2.980 0.159", "Cl -2.886 0.964 -1.128", "O -1.377 3.258 0.472", "O 1.241 2.730 1.218", "O 2.491 0.375 0.830", "H 0.183 1.793 -1.200", "H 1.193 0.463 -1.831", "H -0.348 0.885 -2.630", "H -1.657 -2.736 -0.663", "H -2.430 -1.732 -1.911", "H -0.767 -2.325 -2.155", "H -2.076 0.310 1.448", "H -1.060 -1.129 1.750", "H -0.314 0.481 1.671", "H 2.618 -2.997 0.816", "H 1.341 -3.677 -1.144", "H 0.264 -3.591 1.027", "H -1.876 2.565 -0.018", "H -1.910 3.429 1.263", "H 0.297 2.857 0.950", "H 2.009 1.238 0.962", "H 1.273 2.987 2.152", "H 3.201 0.570 0.198", "H 1.589 -0.660 0.273"], "the products' complex": ["C 2.479 2.928 -0.428", "Si 1.581 1.304 -0.348", "C 2.155 0.237 1.061", "C -0.265 1.501 -0.401", "O -1.299 -1.787 1.072", "Si -1.031 -1.292 2.627", "Cl 2.116 0.240 -2.128", "O 0.163 -2.402 -1.187", "O -3.279 -0.814 -0.414", "O -1.824 -1.216 -2.690", "H 2.171 3.510 -1.312", "H 2.242 3.520 0.473", "H 3.569 2.780 -0.465", "H 3.251 0.127 1.051", "H 1.705 -0.766 1.007", "H 1.861 0.699 2.018", "H -0.577 2.066 -1.294", "H -0.599 2.053 0.493", "H -0.768 0.523 -0.408", "H -2.166 -1.674 3.507", "H -0.849 0.179 2.706", "H 0.201 -1.975 3.081", "H -2.087 -1.423 0.571", "H 0.922 -1.805 -1.287", "H -0.229 -2.180 -0.310", "H -4.066 -1.379 -0.440", "H -2.843 -0.928 -1.298", "H -1.061 -1.645 -2.226", "H -1.470 -0.381 -3.032"]}, "run_times": ["search by a learned potential (OrbMol-v2) plus a model of solvation (29 atoms): 832 s on 32 vCPUs (AMD EPYC).", "convergence of saddles, with the descents to their ends, by B3LYP-D4 in C-PCM water, in PySCF (29 atoms): 720 s on 8 vCPUs (Intel Xeon).", "relaxation of the lowest candidates by B3LYP-D4 in C-PCM water, in PySCF, 2 runs (29 atoms): 373 to 631 s each on 8 vCPUs (AMD EPYC).", "vibrations by B3LYP-D4 in C-PCM water, in PySCF, 4 runs (18 to 29 atoms): 165 to 934 s each on 16 vCPUs (AMD EPYC).", "search by a learned potential (OrbMol-v2) plus a model of solvation, 3 runs (11 to 18 atoms): 16 to 223 s each on 16 vCPUs (AMD EPYC).", "relaxation of the lowest candidates by B3LYP-D4 in C-PCM water, in PySCF, 5 runs (2 to 18 atoms): 16 to 324 s each on 4 vCPUs (AMD EPYC).", "vibrations by B3LYP-D4 in C-PCM water, in PySCF, 4 runs (2 to 14 atoms): 7 to 262 s each on 4 vCPUs (AMD EPYC).", "search by a learned potential (OrbMol-v2) plus a model of solvation, 2 runs (2 to 6 atoms): 9 to 18 s each on 4 vCPUs (AMD EPYC).", "def2-TZVPD single points in PySCF, in four functionals in SMD water, and in ωB97M-V also in C-PCM and a vacuum, 8 runs (2 to 29 atoms): 9 to 837 s each on 4 vCPUs (AMD EPYC)."]}